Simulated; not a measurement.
{"formula": "KSb5S8", "space_group": "Pc", "property": "relaxed structure and ground state", "method": {"name": "AM05", "program": "VASP 6.6.1", "in_general": "The crystal is relaxed with density functional theory in VASP, a plane-wave PAW code, using AM05, a GGA functional, with spin. DFT starts from a learned potential's guess (PET-MAD or PET-OMat) where that lies near the starting structure, and from the starting structure too where the guess goes far. A few collinear magnetic orders are tried wherever a moment survives, and the relaxation keeps the starting symmetry unless such an order lowers it. All this is at 0 K, for perfectly ordered crystals, without zero-point energy, spin–orbit coupling, a Hubbard U or long-range dispersion forces. VASP gives the energies, forces and stresses, and our own optimiser moves the atoms and the cell, with the stress corrected for the finite cutoff."}, "values": {"volume_Å3_per_atom": 26.22, "density_g_per_cm3": 4.09, "band_gap_eV": 1.45, "least_direct_gap_eV": 1.47, "magnetic_order": "none"}, "structure": {"cell": {"a": 8.441, "b": 19.431, "c": 12.227, "beta": 132.93}, "sites": [["K", "2a", 0, 0.0501, 0], ["K", "2a", 0.0659, 0.4463, 0.2637], ["Sb", "2a", 0.0804, 0.1331, 0.7381], ["Sb", "2a", 0.2723, 0.2625, 0.2576], ["Sb", "2a", 0.2817, 0.2289, 0.5596], ["Sb", "2a", 0.4402, 0.3675, 0.0603], ["Sb", "2a", 0.5134, 0.0459, 0.4692], ["Sb", "2a", 0.5006, 0.4588, 0.7187], ["Sb", "2a", 0.6791, 0.1534, 0.2959], ["Sb", "2a", 0.6959, 0.2138, 0.0098], ["Sb", "2a", 0.8686, 0.2851, 0.8124], ["Sb", "2a", 0.9275, 0.3501, 0.5372], ["S", "2a", 0.0567, 0.1603, 0.2236], ["S", "2a", 0.0557, 0.3971, 0.8498], ["S", "2a", 0.0824, 0.1125, 0.5408], ["S", "2a", 0.099, 0.4595, 0.5506], ["S", "2a", 0.2649, 0.2776, 0.738], ["S", "2a", 0.2968, 0.2259, 0.0796], ["S", "2a", 0.4471, 0.0838, 0.9614], ["S", "2a", 0.4755, 0.4022, 0.268], ["S", "2a", 0.5103, 0.3427, 0.6034], ["S", "2a", 0.5231, 0.0369, 0.2753], ["S", "2a", 0.5365, 0.4906, 0.0522], ["S", "2a", 0.6475, 0.1959, 0.4714], ["S", "2a", 0.6561, 0.1678, 0.8078], ["S", "2a", 0.8733, 0.3221, 0.0114], ["S", "2a", 0.8977, 0.0204, 0.6924], ["S", "2a", 0.9095, 0.2919, 0.3489]], "relaxed_in": "AM05", "starting_structure": "a calculated one from the Materials Project", "before_relaxation": {"space_group": "Pc", "cell": {"a": 8.375, "b": 19.658, "c": 12.339, "beta": 131.91}, "sites": [["K", "2a", 0, 0.0506, 0], ["K", "2a", 0.0701, 0.4425, 0.2672], ["Sb", "2a", 0.0694, 0.1277, 0.739], ["Sb", "2a", 0.2727, 0.2591, 0.261], ["Sb", "2a", 0.2852, 0.2284, 0.5671], ["Sb", "2a", 0.4382, 0.3729, 0.059], ["Sb", "2a", 0.4984, 0.0451, 0.4709], ["Sb", "2a", 0.4991, 0.4591, 0.72], ["Sb", "2a", 0.6744, 0.1516, 0.2994], ["Sb", "2a", 0.695, 0.2163, 0.0095], ["Sb", "2a", 0.8708, 0.2893, 0.8156], ["Sb", "2a", 0.9265, 0.3507, 0.5367], ["S", "2a", 0.0456, 0.1606, 0.2173], ["S", "2a", 0.0553, 0.4003, 0.8542], ["S", "2a", 0.0817, 0.1117, 0.5479], ["S", "2a", 0.1004, 0.459, 0.5546], ["S", "2a", 0.2536, 0.2793, 0.734], ["S", "2a", 0.3062, 0.2233, 0.0896], ["S", "2a", 0.4256, 0.0807, 0.9591], ["S", "2a", 0.4696, 0.4059, 0.2628], ["S", "2a", 0.5157, 0.341, 0.6089], ["S", "2a", 0.5184, 0.037, 0.2827], ["S", "2a", 0.5389, 0.4934, 0.0532], ["S", "2a", 0.6364, 0.1969, 0.4676], ["S", "2a", 0.6543, 0.1684, 0.8114], ["S", "2a", 0.8676, 0.3228, 0.0107], ["S", "2a", 0.8795, 0.0176, 0.6876], ["S", "2a", 0.9205, 0.2935, 0.3573]]}}, "notes_on_the_results": {"notes": ["Relaxed KSb₅S₈: space group Pc, 56 atoms in the primitive cell, 26.22 Å³ per atom, 4.09 g/cm³", "Neighbours: K1 has 8 S (7 at 3.15 to 3.40 and 1 at 3.95 Å) [1 more S at 4.16 Å]. K2 has 9 S at 3.24 to 3.76 Å. Sb1 and Sb8 have 5 S (3 at 2.43 to 2.58 and 2 at 3.04 to 3.21 Å) [more S from 3.54 Å]. Sb2 has 5 S (4 at 2.43 to 2.82 and 1 at 3.17 Å) [1 more S at 3.57 Å]. Sb3 has 5 S at 2.47 to 2.75 Å [SbS₅ square pyramid]. Sb4 and Sb5 have 4 S (3 at 2.43 to 2.57 and 1 at 3.08 to 3.12 Å) [SbS₃ trigonal pyramid; more S from 3.36 Å]. Sb6 has 4 S at 2.46 to 2.81 Å [SbS₄, all to one side, with angles of 81 to 162°]. Sb7 has 5 S at 2.48 to 3.12 Å [1 more S at 3.39 Å]. Sb9 has 5 S (3 at 2.51 to 2.54 and 2 at 2.88 to 3.00 Å). Sb10 has 5 S (3 at 2.47 to 2.57 and 2 at 3.05 to 3.31 Å) [1 more S at 3.55 Å]. S1 has 2 Sb at 2.52 and 2.53 Å (94° apart) and 1 K at 3.24 Å. S2 has 3 Sb (1 at 2.47, 1 at 2.54 and 1 at 3.31 Å, the nearest two 102° apart) and 1 K at 3.24 Å. S3 and S14 have 3 Sb at 2.46 to 2.82 Å and 1 K at 3.20 to 3.34 Å. S4, S10, S11 and S15 have 2 Sb at 2.43 to 2.55 Å (97 to 117° apart) and 2 K at 3.26 to 3.41 Å. S5 and S12 have 4 Sb (2 at 2.47 to 2.69 and 2 at 3.04 to 3.21 Å, the nearest two 93 to 94° apart). S6 has 4 Sb (1 at 2.43 and 3 at 2.79 to 3.08 Å) and 1 K at 3.95 Å. S7 has 3 Sb (1 at 2.54, 1 at 2.57 and 1 at 3.07 Å, the nearest two 119° apart). S8 has 4 Sb (1 at 2.44 and 3 at 2.81 to 3.17 Å) and 1 K at 3.53 Å. S9 has 3 Sb (1 at 2.53, 1 at 2.69 and 1 at 2.74 Å) and 1 K at 3.76 Å. S13 has 3 Sb (1 at 2.43, 1 at 2.75 and 1 at 2.88 Å) and 1 K at 3.15 Å. S16 has 4 Sb (2 at 2.47 to 2.64 and 2 at 3.12 to 3.36 Å, the nearest two 91° apart) and 1 K at 3.70 Å. The shortest Sb–Sb distance is 3.67 Å and K–Sb 4.00 Å.", "DFT ends in this structure both from the starting structure and from a learned potential's guess.", "Elemental S couldn't be calculated in AM05, so there is no formation energy.", "Magnetism: no moments survive from a start with parallel spins.", "Band gap (AM05): 1.45 eV, indirect, from a point near k = (0.28, 0, 0.12) to a point near k = (0.18, 0.04, 0.14). At their nearest, the two edges' k-points lie 0.09 Å⁻¹ apart. The least direct gap is 1.47 eV, at a point near k = (0.22, 0.03, 0.15). Here k is in the reciprocal axes of the conventional cell."]}, "run_times": {"this_calculation": ["The learned potential PET-MAD, first guess at the structure, which DFT may not use (56 atoms): 15 s on 4 vCPUs (Intel Xeon).", "VASP, AM05 single point, 3 runs (56 atoms): from 24 min (16 k-points) to 6.0 h (4 k-points, spin-polarised, light settings) on 32 vCPUs, summing to 10 h.", "The learned potential PET-OMat, finite-difference Hessian to precondition DFT's relaxation, 2 runs (56 atoms): 35 to 36 s each on 4 vCPUs (AMD EPYC).", "VASP, AM05 relaxation, 2 runs (56 atoms, 4 k-points): 22 min (5 steps) and 34 min (7 steps) on 32 vCPUs (AMD EPYC).", "VASP, AM05 single point with band energies (56 atoms, 8 k-points, bands at 123 k-points): 3.2 h on 32 vCPUs (AMD EPYC).", "Together these used 461 vCPU-hours."]}}